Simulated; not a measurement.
{"series": "Ions by the loss of Br from HfCpₙBr, in the gas", "what_changes": "the number of Cp ligands, n", "about": "These values are gathered from the members' own records, and the series may have further members that aren't given here. A pair of members is compared in the methods that have both. The methods disagree on it if two put it in opposite orders, each by more than any stated margin, and it's otherwise too close to tell if one is within that margin. Signs are counted likewise. A percentage is null where the mean size is within the margin. Agreement between methods doesn't show that they're right.", "quantities": [{"quantity": "the threshold at 0 K of dissociative attachment, with the electron on what is lost, in eV", "methods_and_checks": ["A threshold is the least energy that an electron has to bring for the parts at rest, with no barrier or resonance calculated, and a negative one means that the step gives out energy. Single points in PySCF, in a triple-zeta basis with diffuse functions (quadruple zeta for CCSD(T)), on ωB97X-D3(BJ) structures, with a shared spin–orbit shift and, unless the value is vertical, zero-point energy. A member may never have been made. Each ion has the lowest form that any start reached. Other isomers weren't searched for, and may lie lower. Thresholds of attachment aren't checked against measurements."], "members": [{"member": "e⁻ + HfBr → Hf + Br⁻", "note": "In the reference determinant of B2GP-PLYP-D3(BJ), HfBr is a mixture of spins (⟨S²⟩ is 0.94, against 0.75 for a pure doublet), which makes B2GP-PLYP-D3(BJ) less sure. One determinant may give only part of the spin–orbit lowering of the free Hf, so thresholds that produce it may be too high.", "ωB97M-V": 1.03, "PBE0-D3(BJ)": 1.08, "r²SCAN-D4": 1.09, "B2GP-PLYP-D3(BJ)": 1.17, "CCSD(T)": 1.12}, {"member": "e⁻ + HfCpBr → HfCp + Br⁻", "note": "The methods disagree on the spin of HfCpBr: the triplet is lower in r²SCAN-D4, by up to 0.04 eV. The relaxed HfCpBr is taken as the singlet in every method. In ωB97M-V, HfCpBr is a mixture of spins (⟨S²⟩ is 0.48, against 0.00 for a pure singlet), and no energy is corrected for that. Its own record has more doubts.", "ωB97M-V": 1.52, "PBE0-D3(BJ)": 1.56, "r²SCAN-D4": 1.6, "B2GP-PLYP-D3(BJ)": 1.65, "CCSD(T)": 1.39}, {"member": "e⁻ + HfCp2Br → HfCp2 + Br⁻", "note": "The singlet of HfCp2 lies too close to its triplet to be sure of its spin.", "ωB97M-V": 1.57, "PBE0-D3(BJ)": 1.49, "r²SCAN-D4": 1.46, "B2GP-PLYP-D3(BJ)": 1.67}], "agreement": {"margin": 0.05, "all methods": {"on_each_member's_sign": {"agree": 3, "disagree": 0}, "on_each_pair's_order": {"agree": 2, "disagree": 0, "too_close_to_tell": 1}}, "PBE0-D3(BJ) against ωB97M-V": {"on_each_member's_sign": {"agree": 3, "disagree": 0}, "on_each_pair's_order": {"agree": 2, "disagree": 0, "too_close_to_tell": 1}, "mean_difference": 0.00333, "mean_absolute_difference_as_percent_of_the_mean_size": 4.1, "mean_absolute_difference_in_changes_between_members_as_percent_of_their_mean_size": 24.1}, "r²SCAN-D4 against ωB97M-V": {"on_each_member's_sign": {"agree": 3, "disagree": 0}, "on_each_pair's_order": {"agree": 2, "disagree": 0, "too_close_to_tell": 1}, "mean_difference": 0.01, "mean_absolute_difference_as_percent_of_the_mean_size": 6.1, "mean_absolute_difference_in_changes_between_members_as_percent_of_their_mean_size": 35.2}, "B2GP-PLYP-D3(BJ) against ωB97M-V": {"on_each_member's_sign": {"agree": 3, "disagree": 0}, "on_each_pair's_order": {"agree": 2, "disagree": 0, "too_close_to_tell": 1}, "mean_difference": 0.123, "mean_absolute_difference_as_percent_of_the_mean_size": 9.0, "mean_absolute_difference_in_changes_between_members_as_percent_of_their_mean_size": 7.4}, "CCSD(T) against ωB97M-V": {"on_each_member's_sign": {"agree": 2, "disagree": 0}, "on_each_pair's_order": {"agree": 1, "disagree": 0}, "mean_difference": -0.02, "mean_absolute_difference_as_percent_of_the_mean_size": 8.6, "mean_absolute_difference_in_changes_between_members_as_percent_of_their_mean_size": 44.9}}}, {"quantity": "the threshold at 0 K of dissociative ionisation, in eV", "methods_and_checks": ["A threshold is the least energy that an electron has to bring for the parts at rest, with no barrier or resonance calculated, and a negative one means that the step gives out energy. Single points in PySCF, in a triple-zeta basis with diffuse functions (quadruple zeta for CCSD(T)), on ωB97X-D3(BJ) structures, with a shared spin–orbit shift and, unless the value is vertical, zero-point energy. A member may never have been made. Each ion has the lowest form that any start reached. Other isomers weren't searched for, and may lie lower. The check that follows covers only the members that are marked as within it. On 16 measured thresholds of dissociative ionisation (of halomethanes, three hydrides and three carbonyls), ωB97M-V is off by a mean of 0.25 eV (2.1%), which passes the limit of 3% that was set beforehand, as do its trends."], "members": [{"member": "e⁻ + HfBr → Hf⁺ + Br + 2 e⁻", "note": "The spin–orbit shift, which is only rough for a transition metal's ions, is 0.28 eV for this value. In the reference determinant of B2GP-PLYP-D3(BJ), HfBr is a mixture of spins (⟨S²⟩ is 0.94, against 0.75 for a pure doublet), which makes B2GP-PLYP-D3(BJ) less sure. Its own record has more doubts.", "ωB97M-V": 10.72, "PBE0-D3(BJ)": 10.91, "r²SCAN-D4": 10.97, "B2GP-PLYP-D3(BJ)": 10.9, "CCSD(T)": 10.81}, {"member": "e⁻ + HfCpBr → HfCp⁺ + Br + 2 e⁻", "note": "The methods disagree on the spin of HfCpBr: the triplet is lower in r²SCAN-D4, by up to 0.04 eV. The relaxed HfCpBr is taken as the singlet in every method. The methods disagree on the spin of HfCp⁺: the triplet is lower in PBE0-D3(BJ) and r²SCAN-D4, by up to 0.08 eV. The relaxed HfCp⁺ is taken as the singlet in every method. Its own record has more doubts.", "ωB97M-V": 10.72, "PBE0-D3(BJ)": 10.72, "r²SCAN-D4": 10.83, "B2GP-PLYP-D3(BJ)": 10.82, "CCSD(T)": 10.81}, {"member": "e⁻ + HfCp2Br → HfCp2⁺ + Br + 2 e⁻", "ωB97M-V": 10.03, "PBE0-D3(BJ)": 10.06, "r²SCAN-D4": 10.18, "B2GP-PLYP-D3(BJ)": 10.2}], "agreement": {"margin": 0.05, "all methods": {"on_each_member's_sign": {"agree": 3, "disagree": 0}, "on_each_pair's_order": {"agree": 2, "disagree": 0, "too_close_to_tell": 1}}, "PBE0-D3(BJ) against ωB97M-V": {"on_each_member's_sign": {"agree": 3, "disagree": 0}, "on_each_pair's_order": {"agree": 2, "disagree": 0, "too_close_to_tell": 1}, "mean_difference": 0.0733, "mean_absolute_difference_as_percent_of_the_mean_size": 0.7, "mean_absolute_difference_in_changes_between_members_as_percent_of_their_mean_size": 27.5}, "r²SCAN-D4 against ωB97M-V": {"on_each_member's_sign": {"agree": 3, "disagree": 0}, "on_each_pair's_order": {"agree": 2, "disagree": 0, "too_close_to_tell": 1}, "mean_difference": 0.17, "mean_absolute_difference_as_percent_of_the_mean_size": 1.6, "mean_absolute_difference_in_changes_between_members_as_percent_of_their_mean_size": 20.3}, "B2GP-PLYP-D3(BJ) against ωB97M-V": {"on_each_member's_sign": {"agree": 3, "disagree": 0}, "on_each_pair's_order": {"agree": 2, "disagree": 0, "too_close_to_tell": 1}, "mean_difference": 0.15, "mean_absolute_difference_as_percent_of_the_mean_size": 1.4, "mean_absolute_difference_in_changes_between_members_as_percent_of_their_mean_size": 11.6}, "CCSD(T) against ωB97M-V": {"on_each_member's_sign": {"agree": 2, "disagree": 0}, "on_each_pair's_order": {"agree": 0, "disagree": 0, "too_close_to_tell": 1}, "mean_difference": 0.09, "mean_absolute_difference_as_percent_of_the_mean_size": 0.8, "mean_absolute_difference_in_changes_between_members_as_percent_of_their_mean_size": null}}}, {"quantity": "the threshold at 0 K of dissociative attachment, with the electron on what remains, in eV", "methods_and_checks": ["A threshold is the least energy that an electron has to bring for the parts at rest, with no barrier or resonance calculated, and a negative one means that the step gives out energy. Single points in PySCF, in a triple-zeta basis with diffuse functions (quadruple zeta for CCSD(T)), on ωB97X-D3(BJ) structures, with a shared spin–orbit shift and, unless the value is vertical, zero-point energy. A member may never have been made. Each ion has the lowest form that any start reached. Other isomers weren't searched for, and may lie lower. Thresholds of attachment aren't checked against measurements."], "members": [{"member": "e⁻ + HfCpBr → HfCp⁻ + Br", "note": "The methods disagree on the spin of HfCpBr: the triplet is lower in r²SCAN-D4, by up to 0.04 eV. The relaxed HfCpBr is taken as the singlet in every method. In ωB97M-V, HfCpBr is a mixture of spins (⟨S²⟩ is 0.48, against 0.00 for a pure singlet), and no energy is corrected for that. Its own record has more doubts.", "ωB97M-V": 4.52, "PBE0-D3(BJ)": 4.33, "r²SCAN-D4": 4.39, "B2GP-PLYP-D3(BJ)": 4.59, "CCSD(T)": 4.26}, {"member": "e⁻ + HfCp2Br → HfCp2⁻ + Br", "ωB97M-V": 4.71, "PBE0-D3(BJ)": 4.45, "r²SCAN-D4": 4.42, "B2GP-PLYP-D3(BJ)": 4.71}], "agreement": {"margin": 0.05, "all methods": {"on_each_member's_sign": {"agree": 2, "disagree": 0}, "on_each_pair's_order": {"agree": 0, "disagree": 0, "too_close_to_tell": 1}}, "PBE0-D3(BJ) against ωB97M-V": {"on_each_member's_sign": {"agree": 2, "disagree": 0}, "on_each_pair's_order": {"agree": 1, "disagree": 0}, "mean_difference": -0.225, "mean_absolute_difference_as_percent_of_the_mean_size": 4.9, "mean_absolute_difference_in_changes_between_members_as_percent_of_their_mean_size": 36.8}, "r²SCAN-D4 against ωB97M-V": {"on_each_member's_sign": {"agree": 2, "disagree": 0}, "on_each_pair's_order": {"agree": 0, "disagree": 0, "too_close_to_tell": 1}, "mean_difference": -0.21, "mean_absolute_difference_as_percent_of_the_mean_size": 4.6, "mean_absolute_difference_in_changes_between_members_as_percent_of_their_mean_size": 84.2}, "B2GP-PLYP-D3(BJ) against ωB97M-V": {"on_each_member's_sign": {"agree": 2, "disagree": 0}, "on_each_pair's_order": {"agree": 1, "disagree": 0}, "mean_difference": 0.035, "mean_absolute_difference_as_percent_of_the_mean_size": 0.8, "mean_absolute_difference_in_changes_between_members_as_percent_of_their_mean_size": 36.8}}}]}